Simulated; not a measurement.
{"formula": "MgAl2O4", "space_group": "Cmcm", "property": "large polarons", "method": {"name": "r²SCAN, by Fröhlich's model and Feynman's solution of it, from the band masses, the Born charges and the vibrations at Γ", "program": "dft", "known_error": "In our tests on six simple semiconductors and halides, the electrons' coupling lay within 20% of the value that follows from measurements in five (listed by Devreese, arXiv:cond-mat/0004497) and was half of it in CuCl (whose measured phonon we took from memory), and holes, edges of d or f bands and compounds of Pb, Bi or Po weren't tested."}, "notes": ["Masses are in electron masses, at the polar phonons' energy from each band edge, and α is the Fröhlich coupling. The model leaves out short-range forces, which can trap a carrier whatever its α.", "Here k is in the reciprocal vectors of the cell that is given.", "The remaining notes are on the crystal's structure and ground state.", "The gap in r²SCAN is typically 20 to 30% too narrow, by our tests."], "values": {"electron_frohlich_coupling": 1.95, "electron_polaron_binding_meV": 182, "electron_polaron_mass_m_e": 0.57, "hole_frohlich_coupling": 5.21, "hole_polaron_binding_meV": 506, "hole_polaron_mass_m_e": null, "mean_longitudinal_polar_phonon_meV": 91}, "structure": {"cell": {"a": 2.775, "b": 9.17, "c": 9.372}, "sites": [["Mg", "4c", 0, 0.1112, 0.25], ["Al", "8f", 0, 0.3656, 0.0731], ["O", "4a", 0, 0, 0], ["O", "4c", 0, 0.4518, 0.25], ["O", "8f", 0, 0.2698, 0.6101]], "relaxed_in": "r²SCAN", "starting_structure": "a calculated one from the Open Quantum Materials Database"}, "ground_state": {"method": "r²SCAN", "program": "dft", "energy_above_hull_meV_per_atom": 96, "magnetic_order": "none"}, "notes_on_the_results": {"notes": ["ε∞ is 3.09 and ε₀ is 14.1, and 1/ε∞ − 1/ε₀, as a mean over directions, is 0.252. The longitudinal polar modes that screen most lie between 49 and 107 meV.", "Electrons, at Γ: the conductivity mass is 0.39, and α uses ⟨√m⟩² = 0.39. Summed over the polar modes, α is 1.95, and with a mean phonon of 91 meV the length √(ħ/2mω) is 10.4 Å. The polaron is bound by 182 meV, and its mass is 0.57.", "Holes, at Γ: the conductivity mass is 2.3, and α uses ⟨√m⟩² = 2.7. Summed over the polar modes, α is 5.21, and with a mean phonon of 90 meV the length √(ħ/2mω) is 4.0 Å. The polaron is bound by 506 meV, and its mass is 19. With the band's anisotropy, the coupling adds to the polaron's mass, to first order, as α = 7.82 would in a round band. By direction and band, the masses run from about 0.46 to 13 or more, so one mass stands for them only roughly. The polaron's mass counts as no value, since at so strong a coupling it rises steeply with any error in α, and the carrier may trap itself. Many carriers would lie further from the edge than the band was followed, so the conductivity mass and the polaron's mass are rough. Another valley at a point near k = (0.15, 0, 0), 0.09 eV further from the gap, is left out.", "Each band within 0.12 eV of an edge is calculated out to 0.4 Å⁻¹ from it, and interpolated smoothly between the calculated directions. The conductivity mass is from the carriers' mean squared speed in those bands, by Boltzmann's weights. Their kT is set to two fifths of the phonons' energy, so that a parabolic band's current would be carried at that energy.", "For the coupling and the range of masses, a band is taken as a parabola in each direction, which understates α and the polaron's mass where it flattens further out. Where it doesn't reach the phonons' energy, the parabola is fitted where it comes nearest to that, and is rough. In the coupling, a split-off band counts by its Boltzmann factor at 300 K, or is left out if it's over 0.04 eV away and flat in some direction. A polaron's mass is the conductivity mass times the factor that Feynman's whole solution gives for the ellipsoid that best fits its band.", "The remaining notes are on the crystal's structure and ground state.", "The crystal lies 96 meV per atom above another structure of this formula, a measured one (COD 9005807) in space group Fd-3m."]}, "run_times": {"this_property": ["r²SCAN DFPT Γ-point phonons, permittivity and Born charges with their ground state (14 atoms, 80 k-points, 320-point k-mesh for the field's response in a reduced basis): 3.0 min on 16 vCPUs (Intel Xeon).", "r²SCAN single point with band energies, 4 runs (14 atoms, 80 k-points): from 4 s (bands at 14 k-points) to 6 s (bands at 56 k-points) on 4 vCPUs (AMD EPYC), summing to 19 s.", "Together these used 48 vCPU-minutes."]}}